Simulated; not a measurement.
{"material": "amorphous SiO₂/largely crystalline HfO₂ with an oxide layer of 75% W and 25% Y", "family": "dipole layers between amorphous silica and largely crystalline hafnia", "design": {"dopant": "Y", "codopant": "W", "share": 75}, "added_cations_1e14_per_cm2": {"W": 5.44, "Y": 1.81}, "method": "Learned potentials made this structure. NEP89 quenched the two films, and PET-MAD relaxed them, and then, with every mass set to 25 u, melted the middle of the stack at 5000 K, held it at 3200 K for 4.5 ps, cooled it to 1400 K in 9 ps and then to 100 K, and relaxed it. r²SCAN at 500 eV (PAW, Γ point, dipole correction) then relaxed it for up to 12 steps, towards 0.12 eV/Å. Atoms tagged 0 stayed where the potentials put them, and those tagged 2 moved as one body. The undoped stacks' and crystalline oxides' values were calculated beforehand in the DFT code, with the same PAW files. A threshold shift is the vacuum step of a blank, which is the same stack with a layer of HfO₂, less this stack's.", "check_against_measurements": "This method missed its check: for six elements, differences between mean shifts were 0.32 V off, where 0.25 was allowed and predicting no change gives 0.44. That supports a large change's direction, and not its size. The other quantities are unchecked. No measured shift was compared for W. Measured with Y alone, in other stacks: −0.14 V for 0.1 nm of its oxide, and −0.22 V for 0.7 nm (Zheng et al., IEEE Transactions on Electron Devices, 2022).", "limits": "There is no silicon channel, gate metal or fixed charge, and the layer was put at the interface by hand. The potentials have no explicit long-range electrostatics. PET-MAD's energies favour large dipoles more than r²SCAN's do, so it probably exaggerates differences between layers. The slab's free faces can set its gap. The melt's height is fixed by an assumed volume for each oxide, which the added thickness mostly repeats.", "note": "This is one small glass. Its step scatters from glass to glass by 0.6 to 1.2 V, depending on the layer, so only the mean of many is a prediction. A state's shares are as the DFT code divides it among the atoms, and another division would give other shares.", "zero_of_the_shifts": "The blank only adds HfO₂ to HfO₂, which should shift nothing, yet its vacuum step lies 0.26 ± 0.05 V from that of the stack with no layer, for an unknown cause. So the zero of these shifts is unsure by about that much, and those from the blank were mostly more negative than the measured ones. This layer's mean shift is negative from the blank and positive from the stack with no layer, so the calculation doesn't show which way it moves a threshold.", "threshold_shift_of_all_cells_V": {"mean": -0.235, "standard_error": 0.076, "cells": 127, "mean_from_the_stack_with_no_layer": 0.027}, "r2SCAN": {"vacuum_step_hafnia_less_silica_eV": -0.055, "slab_gap_eV": 2.625, "highest_filled_state_shares": {"O": 0.94, "Si": 0.0, "Hf": 0.05, "W": 0.01, "Y": 0.0}, "lowest_empty_state_shares": {"O": 0.37, "Si": 0.0, "Hf": 0.07, "W": 0.54, "Y": 0.01}, "threshold_shift_V": -0.399, "largest_force_left_eV_per_angstrom": 0.181, "dopants": {"W": {"effective_coordination_number": 4.28, "oxygen_bond_angstrom": 1.825, "share_of_its_oxygens_on_Si": 0.11, "share_of_its_oxygens_on_Hf": 0.67}, "Y": {"effective_coordination_number": 4.73, "oxygen_bond_angstrom": 2.193, "share_of_its_oxygens_on_Si": 0.3, "share_of_its_oxygens_on_Hf": 0.5}}, "Si_O_Si_bridges": 44, "oxygens_on_one_Si": 8, "O_O_bonds": 0}, "structure_from_the_learned_potentials": {"cell_angstrom": [10.5, 10.5, 31.0], "elements": "O O Si Si Si O O O Si O O Si O O Si O Si O Si Si O O O O O Si O Si O O O O Si O Si Si O O Si O O O O Si O O O O O O Si O O Si O O O O O O Si O Si O Si Si O O O Si Si O O O O O O O Hf O O Hf O Hf O Hf Hf O Hf O Hf Hf O O Hf O O O Hf O O O O O O Hf O O Hf O O Hf O O Hf O Hf O Hf O Hf Hf Hf O Hf O Hf O O O Hf O O O O O O O O O Hf O O Hf O O W O O O O O O O O O O W O O O O O W O O Y W Y W O O W", "tags": "11100011100110011011101000011110000000100010011110101111001111101011100022111121112122111221121122212221122111211111211112212211121212112211111211111111111111111111111111111", "positions_angstrom": [[6.05, 8.62, 10.441], [9.056, 0.784, 11.116], [1.143, 6.904, 11.252], [5.177, 0.056, 7.158], [10.236, 8.836, 7.544], [8.065, 0.122, 8.857], [2.916, 3.724, 12.697], [4.009, 10.006, 10.944], [5.838, 1.185, 13.593], [1.141, 4.42, 7.937], [4.697, 5.555, 5.977], [1.572, 4.599, 12.896], [7.945, 3.086, 10.79], [2.021, 5.082, 5.573], [1.091, 3.98, 6.371], [1.95, 8.262, 11.049], [5.759, 8.664, 13.854], [6.965, 6.523, 7.121], [9.076, 10.081, 10.019], [4.808, 4.802, 9.806], [1.035, 6.152, 9.779], [5.476, 10.496, 8.721], [8.406, 6.61, 9.576], [4.266, 1.364, 6.759], [8.49, 2.088, 7.128], [3.159, 6.142, 6.103], [2.283, 10.496, 5.787], [5.484, 10.134, 10.282], [1.961, 6.094, 12.35], [0.478, 2.312, 9.708], [5.131, 6.242, 10.442], [9.384, 10.019, 6.748], [2.674, 8.983, 6.301], [4.204, 9.258, 6.878], [2.622, 1.268, 6.771], [8.585, 3.684, 6.784], [8.774, 4.814, 7.965], [2.877, 6.382, 7.69], [1.793, 1.448, 9.888], [6.706, 0.15, 6.552], [2.934, 7.616, 5.419], [1.292, 8.655, 7.133], [1.551, 0.233, 10.989], [8.154, 0.487, 7.279], [1.854, 2.555, 6.193], [8.546, 8.909, 10.979], [3.203, 4.712, 9.579], [5.881, 10.105, 13.19], [5.067, 3.708, 10.962], [9.471, 7.399, 7.351], [3.901, 2.859, 11.752], [7.084, 4.106, 6.194], [7.357, 6.783, 11.847], [7.681, 1.663, 11.448], [6.398, 0.808, 10.888], [5.138, 7.641, 12.763], [10.009, 3.853, 5.938], [5.543, 4.683, 8.341], [2.787, 9.44, 13.258], [10.062, 6.933, 11.646], [8.629, 7.328, 11.029], [4.766, 8.815, 15.169], [2.59, 9.644, 11.611], [2.164, 1.002, 8.331], [5.884, 7.305, 11.364], [2.068, 5.464, 8.754], [0.327, 4.112, 12.052], [3.093, 2.17, 10.538], [4.611, 1.848, 12.782], [8.352, 6.4, 7.983], [6.032, 5.204, 6.867], [10.206, 9.215, 9.124], [9.345, 3.277, 23.936], [1.839, 10.138, 23.317], [0.114, 6.218, 17.141], [7.802, 4.101, 22.1], [9.995, 3.307, 16.796], [2.864, 8.003, 21.837], [3.282, 8.538, 23.766], [0.954, 8.902, 15.087], [2.461, 5.034, 21.578], [7.534, 3.209, 20.253], [9.924, 8.622, 25.581], [5.935, 3.553, 22.935], [1.87, 1.543, 25.242], [3.051, 1.501, 23.579], [6.922, 0.108, 19.593], [4.837, 5.49, 22.737], [6.688, 8.484, 16.568], [4.099, 3.32, 23.732], [8.656, 1.359, 23.732], [0.581, 0.011, 21.56], [1.23, 3.185, 19.323], [6.78, 4.694, 24.477], [5.884, 10.396, 22.764], [6.961, 4.423, 18.46], [9.736, 6.972, 23.695], [7.182, 7.684, 25.507], [5.907, 6.558, 24.556], [7.621, 2.645, 15.889], [9.85, 10.113, 23.441], [1.474, 3.494, 23.443], [1.951, 8.589, 25.396], [6.722, 1.945, 23.687], [6.586, 10.278, 17.391], [0.596, 6.864, 25.156], [1.693, 6.753, 23.457], [4.694, 1.536, 22.08], [4.26, 5.191, 20.711], [3.598, 3.215, 19.927], [1.862, 4.969, 25.465], [3.862, 1.098, 20.323], [4.027, 5.403, 18.61], [7.636, 8.615, 19.521], [10.09, 2.092, 18.654], [2.494, 10.108, 19.992], [8.689, 5.181, 23.697], [5.69, 3.854, 20.888], [0.662, 3.424, 21.45], [10.408, 5.209, 21.942], [1.141, 6.913, 21.526], [2.993, 5.114, 23.757], [0.482, 3.326, 25.137], [2.837, 6.918, 14.754], [8.352, 8.481, 24.102], [9.866, 1.361, 25.424], [2.188, 8.64, 18.735], [1.463, 6.958, 19.484], [10.114, 1.733, 22.167], [7.349, 10.274, 24.1], [6.124, 1.808, 17.005], [9.886, 5.152, 25.477], [0.425, 9.041, 18.021], [5.366, 8.329, 23.319], [7.391, 6.771, 22.931], [2.136, 1.601, 21.641], [3.912, 6.705, 24.817], [4.277, 10.462, 24.004], [5.403, 1.366, 18.962], [5.604, 6.874, 20.575], [10.015, 9.483, 16.25], [1.974, 4.176, 16.965], [10.3, 0.922, 16.841], [0.658, 10.211, 25.03], [9.483, 3.419, 20.088], [5.966, 7.052, 17.722], [5.616, 5.231, 17.566], [0.039, 8.54, 21.064], [2.937, 8.735, 16.881], [5.544, 1.29, 15.185], [5.347, 10.007, 20.713], [4.706, 3.314, 17.343], [10.314, 0.562, 19.782], [9.148, 5.244, 15.125], [8.628, 8.227, 16.96], [7.078, 8.2, 14.648], [7.95, 1.81, 18.544], [9.194, 1.861, 15.506], [7.389, 1.346, 21.103], [7.596, 9.066, 21.996], [8.424, 6.386, 20.447], [1.255, 4.774, 14.51], [7.28, 1.772, 13.061], [0.093, 4.888, 15.954], [8.76, 0.117, 15.092], [5.774, 5.162, 15.867], [9.655, 7.442, 18.864], [2.796, 8.572, 15.003], [9.796, 3.922, 10.261], [7.194, 7.504, 21.058], [2.769, 1.534, 17.884], [10.026, 2.482, 14.166], [2.891, 3.247, 18.167]]}, "structure_after_r2SCAN": {"cell_angstrom": [10.5, 10.5, 31.0], "elements": "O O Si Si Si O O O Si O O Si O O Si O Si O Si Si O O O O O Si O Si O O O O Si O Si Si O O Si O O O O Si O O O O O O Si O O Si O O O O O O Si O Si O Si Si O O O Si Si O O O O O O O Hf O O Hf O Hf O Hf Hf O Hf O Hf Hf O O Hf O O O Hf O O O O O O Hf O O Hf O O Hf O O Hf O Hf O Hf O Hf Hf Hf O Hf O Hf O O O Hf O O O O O O O O O Hf O O Hf O O W O O O O O O O O O O W O O O O O W O O Y W Y W O O W", "tags": "11100011100110011011101000011110000000100010011110101111001111101011100022111121112122111221121122212221122111211111211112212211121212112211111211111111111111111111111111111", "positions_angstrom": [[6.002, 8.599, 10.436], [9.02, 0.754, 11.152], [1.118, 6.952, 11.153], [5.177, 0.056, 7.158], [10.236, 8.836, 7.544], [8.065, 0.122, 8.857], [2.966, 3.79, 12.698], [3.943, 10.03, 10.864], [5.656, 1.114, 13.482], [1.141, 4.42, 7.937], [4.697, 5.555, 5.977], [1.599, 4.652, 12.716], [7.894, 3.052, 10.795], [2.021, 5.082, 5.573], [1.091, 3.98, 6.371], [1.886, 8.329, 10.95], [5.632, 8.626, 13.817], [6.965, 6.523, 7.121], [9.07, 10.076, 10.019], [4.802, 4.793, 9.791], [1.006, 6.232, 9.677], [5.476, 10.496, 8.721], [8.377, 6.598, 9.574], [4.266, 1.364, 6.759], [8.49, 2.088, 7.128], [3.159, 6.142, 6.103], [2.283, 10.496, 5.787], [5.443, 10.11, 10.273], [2.017, 6.136, 12.181], [0.288, 2.159, 9.548], [5.159, 6.212, 10.423], [9.384, 10.019, 6.748], [2.674, 8.983, 6.301], [4.204, 9.258, 6.878], [2.622, 1.268, 6.771], [8.585, 3.684, 6.784], [8.774, 4.814, 7.965], [2.877, 6.382, 7.69], [1.68, 1.45, 9.846], [6.706, 0.15, 6.552], [2.934, 7.616, 5.419], [1.292, 8.655, 7.133], [1.494, 0.282, 10.994], [8.154, 0.487, 7.279], [1.854, 2.555, 6.193], [8.519, 8.893, 10.947], [3.194, 4.746, 9.598], [5.798, 10.04, 13.098], [5.039, 3.642, 10.884], [9.471, 7.399, 7.351], [3.818, 2.878, 11.672], [7.084, 4.106, 6.194], [7.338, 6.79, 11.855], [7.64, 1.625, 11.441], [6.377, 0.772, 10.875], [5.047, 7.588, 12.721], [10.009, 3.853, 5.938], [5.543, 4.683, 8.341], [2.738, 9.447, 13.196], [10.057, 6.94, 11.624], [8.61, 7.316, 11.031], [4.611, 8.816, 15.101], [2.54, 9.672, 11.575], [2.164, 1.002, 8.331], [5.862, 7.282, 11.363], [2.068, 5.464, 8.754], [0.5, 4.096, 11.723], [2.892, 2.302, 10.489], [4.494, 1.748, 12.575], [8.352, 6.4, 7.983], [6.032, 5.204, 6.867], [10.206, 9.215, 9.124], [8.788, 3.296, 23.417], [1.282, 10.156, 22.798], [-0.388, 6.167, 16.689], [7.246, 4.069, 21.613], [9.473, 3.335, 16.336], [2.313, 7.947, 21.203], [2.725, 8.556, 23.246], [0.832, 8.87, 14.902], [1.883, 5.044, 21.116], [6.935, 3.11, 19.788], [9.367, 8.64, 25.061], [5.387, 3.545, 22.442], [1.313, 1.561, 24.723], [2.494, 1.52, 23.06], [6.465, 0.052, 19.307], [4.283, 5.521, 22.236], [6.367, 8.487, 16.562], [3.542, 3.338, 23.213], [8.1, 1.377, 23.212], [0.081, 0.023, 21.007], [0.701, 3.189, 18.891], [6.224, 4.712, 23.957], [5.332, 10.464, 22.273], [6.384, 4.028, 17.745], [9.179, 6.99, 23.176], [6.626, 7.703, 24.988], [5.35, 6.576, 24.036], [7.282, 2.496, 15.567], [9.293, 10.131, 22.922], [0.918, 3.512, 22.923], [1.394, 8.608, 24.877], [6.16, 1.987, 23.314], [5.983, 10.32, 17.213], [0.039, 6.882, 24.636], [1.136, 6.772, 22.938], [4.191, 1.615, 21.609], [3.684, 5.239, 20.234], [3.06, 3.3, 19.544], [1.306, 4.987, 24.946], [3.326, 1.158, 19.849], [3.487, 5.322, 18.06], [6.959, 8.538, 18.878], [9.572, 2.133, 18.179], [1.899, 10.163, 19.716], [8.133, 5.2, 23.178], [5.189, 3.992, 20.371], [0.09, 3.416, 20.965], [9.793, 5.198, 21.487], [0.515, 6.84, 21.067], [2.436, 5.132, 23.237], [-0.075, 3.344, 24.617], [2.709, 6.887, 14.698], [7.796, 8.499, 23.583], [9.309, 1.379, 24.905], [1.867, 8.526, 18.642], [0.95, 6.794, 19.065], [9.622, 1.733, 21.665], [6.792, 10.293, 23.581], [5.775, 1.876, 16.81], [9.329, 5.17, 24.958], [0.234, 8.979, 17.667], [4.81, 8.348, 22.799], [6.84, 6.839, 22.372], [1.625, 1.676, 21.155], [3.355, 6.723, 24.298], [3.721, 10.48, 23.484], [5.132, 1.647, 18.822], [4.999, 6.904, 20.011], [9.809, 9.52, 15.926], [1.437, 3.988, 16.522], [9.916, 0.983, 16.391], [0.101, 10.229, 24.511], [8.892, 3.422, 19.606], [5.68, 6.766, 17.291], [5.062, 5.065, 17.0], [-0.488, 8.516, 20.514], [2.761, 8.67, 16.828], [5.2, 1.238, 15.006], [4.718, 10.052, 20.202], [4.135, 3.194, 16.863], [9.796, 0.56, 19.266], [8.796, 5.271, 14.523], [8.362, 8.439, 16.711], [6.904, 8.158, 14.657], [7.523, 1.668, 18.2], [8.818, 1.805, 14.958], [6.896, 1.318, 20.855], [6.985, 9.154, 21.274], [7.841, 6.389, 19.883], [0.997, 4.881, 14.21], [7.167, 1.734, 13.058], [-0.359, 4.863, 15.483], [8.669, 0.026, 14.531], [5.078, 5.046, 15.301], [9.306, 7.433, 18.419], [2.655, 8.543, 14.952], [9.723, 3.842, 10.15], [6.601, 7.479, 20.508], [2.427, 1.468, 17.73], [9.734, 2.629, 13.763], [2.415, 3.238, 17.779]]}, "run_times": ["melt and quench of 2 cells with the learned potential PET-MAD, 64 runs (173 atoms): 2,105 to 6,368 s each on 4 vCPUs (AMD EPYC, Intel Xeon).", "r²SCAN relaxation, 128 runs (173 atoms): 142 to 796 s each on 16 vCPUs (AMD EPYC, Intel Xeon).", "HSE06 single point, 4 runs (173 atoms): 520 to 941 s each on 16 vCPUs (AMD EPYC, Intel Xeon)."]}